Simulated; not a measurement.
{"material": "amorphous Zr₂Al₂O₇", "defect": "W in place of Zr", "method": "These results are calculated by density functional theory, in the hybrid HSE06 unless a key names another functional. The film is modelled by 6 periodic cells, with no surface, which were chosen from 8 for a low energy and a wide gap. First the learned potential PET-MAD-S 1.6 quenched them from the melt at about 60 K/ps, with springs to keep hot anions from pairing. r²SCAN then aged each by keeping whichever of over 100 local disturbances lowered it, and r²SCAN+rVV10 relaxed it to zero stress. Plain r²SCAN then relaxed its atoms once more. Each site is a random Zr atom of a cell. The film only relaxes about the defect, and isn't melted or annealed with it, so an impurity that was there during growth may be bonded otherwise. Our plane-wave PAW DFT code relaxed each charge at fixed volume and spin, first in r²SCAN (500 eV) from distorted starts and from the neighbouring charges' structures, and then in HSE06 (450 eV) from the best of those, at Γ. Spin–orbit coupling and zero-point motion are left out. Charged cells have Kumagai and Oba's correction, and vertical levels that of Gake et al., both in our own code, with the film's dielectric constants from perturbation theory in r²SCAN, at Γ in one to three of its cells.", "known_error": "In our tests, mostly on vacancies, H and main-group guests in oxides and nitrides, a site's thermodynamic level in HSE06 moved by 0.05 eV in VASP at the same structures (root mean square), by 0.2 in a cell four times as large, and by 0.2 with 60% more starts, which moved a mean of six sites by 0.1. Most hardly moved, and a few by 1 eV or more. Those starts moved HSE06's vertical levels by 0.4 eV, and formation energies in both HSE06 and r²SCAN by 0.2, apart from two sites in Si₃N₄. Where we compared them, HSE06's gaps of such cells lay from about 1.5 eV under measured ones (SiO₂ and AlN) to about 1 over (Nb₂O₅), so whether a level near an edge is in a real film's gap isn't settled.", "check_against_measurements": "In HSE06, eleven vertical levels in amorphous oxides were 0.9 eV from measured absorption, photoemission and detrapping energies (root mean square), which misses our bar of 0.6, though an absorption also has the attraction that these leave out. The error in a change was 1.2 eV, against 2.1 for predicting none. HSE06's thermodynamic levels in two silicate glasses failed against redox potentials in melts: under 80% of pairs were in order, and changes were worse than predicting none. A melt compensates each charge and these cells don't, and the errors follow the defect's charge, by about 1 eV for each unit.", "definitions": "A level is the Fermi level at which two relaxed charges are equal in energy, whatever barrier lies between them. A vertical level keeps the atoms of its first charge, and has no attraction between electron and hole. Each method's edges are its own highest filled and lowest empty levels of the same cell with nothing added. They can be tail states, and they and the film's own traps can lie on the miscoordinated atoms that a fast quench leaves. U is the level at which a charge gains an electron less that at which it loses one. It is given only at sites where every carrier is on or beside the defect, and the spin on the W changes in both steps with no bond between anions made or broken, so its mean needn't be the difference of the mean levels. A carrier counts as spread if under about half of it lies in a sphere of 15 atoms' volume. So small a cell can't hold a shallow, hydrogen-like state. A state with no unpaired electron is spin-restricted. Each method has its own state of each charge, which is the lowest that it found, except that one with a spread carrier has to be 0.7 eV lower to count, and one with a carrier trapped elsewhere 0.5 eV. Charges that weren't tried can be lower, as the film itself can trap further carriers. A bond is any contact within 0.45 Å of the covalent radii's sum that no third atom bridges at over 80°. Formation energies have the Fermi level at the method's own valence edge, and exchange atoms with bcc W and ω-Zr. They leave out what the glass itself gained, where undoing the defect shows a gain. If the W held all the change, its formal valence would be the charge plus 4. An atom's spin or share is that in its Voronoi cell.", "charges_tried": ["+2", "+1", "0", "−1"], "site": "3 of 6", "place_angstrom": [2.76, 7.1, 2.16], "bonds_of_the_Zr_that_was_there_in_r2scan": "O at 2.06, O at 2.09, O at 2.12, O at 2.15, O at 2.17, O at 2.32, O at 2.38 Å", "the_host_cells_atoms_by_number_of_bonds_in_r2scan": {"Al": {"4": 6, "5": 11, "6": 3}, "O": {"2": 1, "3": 41, "4": 27, "5": 1}, "Zr": {"6": 5, "7": 9, "8": 6}}, "structure_before_relaxing_made_from_the_r2scan_host": {"lattice_angstrom": [[10.714, -0.112, -0.117], [-0.111, 10.955, 0.181], [-0.117, 0.184, 10.579]], "positions_angstrom": {"Al1": [8.22, 5.97, 4.53], "Al2": [-0.12, 9.54, 8.45], "Al3": [1.67, 11.92, 8.99], "Al4": [3.03, 5.37, 9.95], "Al5": [2.36, 6.04, 5.57], "Al6": [3.88, 1.42, 3.73], "Al7": [2.24, 8.37, 7.06], "Al8": [3.09, 9.42, 4.25], "Al9": [5.32, 5.04, 1.35], "Al10": [0.44, 10.5, 5.94], "Al11": [8.19, 6.18, 1.5], "Al12": [6.21, 10.92, 4.42], "Al13": [10.07, 7.25, 6.2], "Al14": [9.05, 4.87, 7.51], "Al15": [2.43, 8.72, 9.98], "Al16": [0.48, 9.7, 2.77], "Al17": [6.4, 0.67, 9.99], "Al18": [9.58, 0.92, 4.0], "Al19": [8.04, 8.99, 10.18], "Al20": [10.27, 1.46, 7.39], "O21": [3.46, 7.43, 6.14], "O22": [1.35, 4.75, 6.34], "O23": [5.18, 2.95, 7.46], "O24": [4.55, 4.38, 10.53], "O25": [7.58, 3.0, 1.59], "O26": [10.49, 10.19, 4.18], "O27": [0.03, 1.33, 9.42], "O28": [7.52, 8.66, 8.51], "O29": [3.18, 10.85, 3.2], "O30": [9.52, 5.05, 0.88], "O31": [9.71, 9.64, 9.77], "O32": [1.08, 7.31, 6.11], "O33": [3.54, 7.08, 9.63], "O34": [7.69, 10.77, 10.78], "O35": [8.66, 0.64, 7.5], "O36": [5.28, 4.23, 2.88], "O37": [8.04, 10.95, 4.48], "O38": [4.25, 8.09, 3.63], "O39": [9.62, 4.55, 9.16], "O40": [3.62, 9.01, 1.01], "O41": [9.45, 2.41, 0.06], "O42": [1.24, 5.3, 9.75], "O43": [9.86, 9.13, 6.68], "O44": [9.32, 5.28, 5.77], "O45": [4.66, 10.03, 5.07], "O46": [3.22, 2.28, 2.34], "O47": [9.79, 1.19, 2.27], "O48": [10.56, 1.17, 5.52], "O49": [6.85, 3.41, 5.56], "O50": [5.54, 9.14, 7.09], "O51": [0.85, 3.25, 1.36], "O52": [8.86, 7.26, 0.18], "O53": [2.43, 5.87, 3.78], "O54": [8.99, 2.66, 4.07], "O55": [9.31, 3.02, 7.04], "O56": [4.94, 0.8, 0.14], "O57": [1.74, 8.62, 3.27], "O58": [7.41, 7.53, 2.46], "O59": [2.77, 5.2, 1.28], "O60": [2.07, 10.51, 10.01], "O61": [8.18, 5.06, 3.06], "O62": [6.55, 6.13, 5.12], "O63": [6.73, 2.38, 9.48], "O64": [6.9, 5.35, 0.56], "O65": [1.14, 8.31, 8.6], "O66": [1.11, 2.54, 7.71], "O67": [3.78, 1.5, 5.49], "O68": [9.22, 7.45, 4.58], "O69": [6.28, -2.27, 10.36], "O70": [6.42, 0.61, 5.99], "O71": [7.17, 8.8, 5.33], "O72": [0.19, 4.42, 3.54], "O73": [3.35, 1.3, 7.99], "O74": [9.58, 9.36, 1.94], "O75": [1.88, 2.93, 4.71], "O76": [3.47, 9.21, 8.28], "O77": [1.38, 7.54, 0.54], "O78": [9.65, 6.64, 7.86], "O79": [4.77, 6.65, 1.66], "O80": [1.06, -0.05, 1.41], "O81": [2.39, 2.13, 10.19], "O82": [5.61, 6.62, 7.51], "O83": [6.43, 9.87, 2.97], "O84": [0.66, 10.96, 7.73], "O85": [7.36, 4.45, 8.02], "O86": [3.86, 4.81, 5.86], "O87": [3.2, 4.16, 8.53], "O88": [5.94, 11.2, 8.5], "O89": [2.13, 9.81, 5.86], "O90": [5.67, 1.46, 3.52], "Zr91": [3.04, 0.32, 0.98], "Zr92": [10.71, 3.5, 5.26], "Zr93": [9.77, 0.45, 11.0], "Zr94": [5.72, 4.83, 6.61], "Zr95": [4.5, 0.0, 6.83], "Zr96": [7.2, 2.18, 7.24], "Zr97": [7.54, 9.91, 7.02], "Zr98": [5.23, 8.06, 8.8], "Zr99": [9.63, 3.32, 2.13], "Zr100": [2.14, 3.94, 2.8], "Zr101": [8.36, 9.04, 3.54], "Zr102": [10.45, 6.58, 9.86], "Zr103": [5.53, 8.5, 1.83], "Zr104": [5.37, 7.84, 5.46], "Zr105": [7.83, 4.01, 10.19], "Zr106": [4.36, 2.7, 9.4], "Zr107": [0.49, 3.38, 9.95], "Zr108": [6.79, 3.18, 3.46], "Zr109": [2.87, 3.12, 6.61], "W110": [2.76, 7.1, 2.16]}}, "gap_in_hse06_ev": 5.06, "gap_in_r2scan_ev": 3.94, "levels": [{"charges": "+2/+1", "above_valence_edge_in_hse06_ev": 2.89, "below_conduction_edge_in_hse06_ev": 2.17, "above_valence_edge_in_r2scan_ev": 2.3}, {"charges": "+1/0", "above_valence_edge_in_hse06_ev": 3.34, "below_conduction_edge_in_hse06_ev": 1.72, "above_valence_edge_in_r2scan_ev": 2.68}, {"charges": "0/−1", "above_valence_edge_in_hse06_ev": 4.08, "below_conduction_edge_in_hse06_ev": 0.98, "above_valence_edge_in_r2scan_ev": 3.36}], "vertical_levels": [{"from_charge": "+2", "to_charge": "+1", "above_valence_edge_in_hse06_ev": 4.08, "below_conduction_edge_in_hse06_ev": 0.99}, {"from_charge": "+1", "to_charge": "+2", "above_valence_edge_in_hse06_ev": 1.41, "below_conduction_edge_in_hse06_ev": 3.65}, {"from_charge": "+1", "to_charge": "0", "above_valence_edge_in_hse06_ev": 4.84, "below_conduction_edge_in_hse06_ev": 0.22}, {"from_charge": "0", "to_charge": "+1", "above_valence_edge_in_hse06_ev": 2.14, "below_conduction_edge_in_hse06_ev": 2.92}, {"from_charge": "0", "to_charge": "−1", "above_valence_edge_in_hse06_ev": 5.38, "below_conduction_edge_in_hse06_ev": -0.32, "notes_on_hse06": ["Here it lies within the conduction band."]}, {"from_charge": "−1", "to_charge": "0", "above_valence_edge_in_hse06_ev": 2.85, "below_conduction_edge_in_hse06_ev": 2.21}], "u_by_charge_in_hse06_ev": {"+1": 0.45, "0": 0.74}, "gained_by_the_glass_itself_in_hse06_ev": 0.08, "gained_by_the_glass_itself_in_r2scan_ev": 0.05, "states_in_hse06": [{"charge": "+2", "unpaired_electrons": 0, "lowest_of_the_charges_tried_at_fermi_levels": "below 2.89 eV", "formation_energy_in_r2scan_ev": 1.33, "correction_included_in_hse06_ev": 0.46, "bonds_of_the_added_W": "O at 1.87, O at 1.90, O at 1.93, O at 1.96, O at 2.05, O at 2.18, O at 2.19 Å", "other_minima": [{"uncorrected_energy_over_this_in_hse06_ev": 0.25, "unpaired_electrons": 0}], "unpaired_electrons_tried_in_either_method": [0], "starts": {"HSE06": 2, "r²SCAN": 10}, "largest_force_ev_per_angstrom": 0.034, "relaxed_positions_of_atoms_that_moved_over_0.15_angstrom": {"Al4": [3.04, 5.41, 9.79], "O24": [4.36, 4.4, 10.58], "O40": [3.62, 8.85, 1.1], "O53": [2.42, 6.07, 3.74], "O59": [2.64, 5.41, 1.44], "O77": [1.57, 7.55, 0.8], "Zr102": [10.35, 6.46, 9.8]}}, {"charge": "+1", "unpaired_electrons": 1, "carriers": "on or beside the defect", "lowest_of_the_charges_tried_at_fermi_levels": "above 2.89 eV and below 3.34 eV", "formation_energy_in_r2scan_ev": 3.63, "correction_included_in_hse06_ev": 0.16, "bonds_of_the_added_W": "O at 1.79, O at 1.98, O at 2.00, O at 2.02, O at 2.14, O at 2.17 Å", "atoms_with_most_spin": [{"atom": "W110", "spin": 0.76}], "unpaired_electrons_tried_in_either_method": [1], "starts": {"HSE06": 2, "r²SCAN": 11}, "largest_force_ev_per_angstrom": 0.014, "relaxed_positions_of_atoms_that_moved_over_0.15_angstrom": {"Al4": [2.89, 5.53, 9.76], "Al5": [2.46, 5.94, 5.45], "Al6": [3.74, 1.59, 3.74], "Al9": [5.15, 4.98, 1.24], "Al15": [2.63, 8.85, 9.79], "Al17": [6.39, 0.5, 9.92], "O21": [3.57, 7.35, 6.06], "O22": [1.46, 4.53, 6.03], "O24": [5.4, 3.85, 10.58], "O29": [3.05, 10.96, 3.25], "O32": [1.16, 7.12, 6.18], "O38": [4.13, 8.21, 3.54], "O40": [3.52, 8.89, 0.99], "O46": [3.3, 2.2, 2.04], "O50": [5.58, 8.93, 6.99], "O51": [0.9, 3.37, 1.23], "O53": [2.52, 5.91, 3.58], "O56": [4.94, 0.66, 0.07], "O59": [3.32, 4.86, 0.88], "O62": [6.55, 6.21, 5.31], "O63": [6.81, 2.13, 9.29], "O64": [6.83, 5.47, 0.65], "O67": [3.69, 1.26, 5.56], "O72": [0.41, 4.12, 3.54], "O75": [2.72, 2.99, 4.33], "O77": [1.36, 7.07, 1.04], "O79": [4.63, 6.67, 1.78], "O82": [5.66, 6.37, 8.02], "O87": [3.42, 4.27, 8.64], "O88": [5.93, 10.75, 8.54], "O90": [5.58, 1.55, 3.62], "Zr92": [10.53, 3.53, 5.27], "Zr100": [2.36, 3.93, 2.56], "Zr102": [10.23, 6.4, 9.93], "Zr104": [5.38, 7.94, 5.25], "Zr105": [7.51, 3.89, 10.34], "Zr109": [3.0, 3.0, 6.48], "W110": [2.75, 7.26, 2.16]}}, {"charge": "0", "unpaired_electrons": 2, "carriers": "on or beside the defect", "lowest_of_the_charges_tried_at_fermi_levels": "above 3.34 eV and below 4.08 eV", "formation_energy_in_r2scan_ev": 6.32, "bonds_of_the_added_W": "O at 2.04, O at 2.07, O at 2.07, O at 2.10, O at 2.15, O at 2.20, O at 2.35 Å", "atoms_with_most_spin": [{"atom": "W110", "spin": 1.49}, {"atom": "O53", "spin": 0.12, "from_the_added_atom_angstrom": 2.1, "bonds": "Al at 1.83, W at 2.07, Zr at 2.15 Å"}], "unpaired_electrons_tried_in_either_method": [0, 2], "starts": {"HSE06": 2, "r²SCAN": 15}, "largest_force_ev_per_angstrom": 0.029, "relaxed_positions_of_atoms_that_moved_over_0.15_angstrom": {"Al4": [2.86, 5.57, 9.81], "Al5": [2.44, 5.92, 5.44], "Al6": [3.74, 1.57, 3.74], "Al14": [8.99, 4.9, 7.67], "Al17": [6.36, 0.47, 9.92], "O21": [3.55, 7.34, 6.06], "O22": [1.44, 4.5, 6.04], "O24": [5.33, 3.88, 10.61], "O29": [3.06, 10.93, 3.23], "O30": [9.71, 5.23, 1.15], "O32": [1.14, 7.1, 6.15], "O39": [9.44, 4.64, 9.37], "O42": [1.14, 5.3, 9.62], "O46": [3.29, 2.2, 2.05], "O50": [5.56, 8.93, 6.97], "O51": [0.89, 3.36, 1.23], "O53": [2.52, 5.83, 3.61], "O55": [9.37, 3.03, 7.2], "O59": [3.23, 5.12, 1.01], "O62": [6.54, 6.18, 5.31], "O63": [6.75, 2.11, 9.29], "O67": [3.64, 1.22, 5.56], "O72": [0.42, 4.02, 3.6], "O75": [2.77, 2.99, 4.36], "O77": [1.46, 7.4, 0.59], "O82": [5.64, 6.44, 7.99], "O87": [3.42, 4.28, 8.73], "O88": [5.86, 10.69, 8.56], "O89": [2.07, 9.67, 5.8], "O90": [5.58, 1.54, 3.63], "Zr92": [10.49, 3.53, 5.34], "Zr94": [5.67, 4.9, 6.79], "Zr95": [4.46, -0.16, 6.84], "Zr100": [2.33, 3.93, 2.62], "Zr102": [10.35, 6.53, 10.01], "Zr104": [5.36, 7.9, 5.26], "Zr105": [7.49, 3.85, 10.32], "Zr109": [2.99, 2.98, 6.48], "W110": [2.88, 7.18, 2.09]}}, {"charge": "−1", "unpaired_electrons": 3, "carriers": "on or beside the defect", "lowest_of_the_charges_tried_at_fermi_levels": "above 4.08 eV", "formation_energy_in_r2scan_ev": 9.68, "correction_included_in_hse06_ev": 0.07, "bonds_of_the_added_W": "O at 2.08, O at 2.10, O at 2.10, O at 2.15, O at 2.18, O at 2.19 Å", "atoms_with_most_spin": [{"atom": "W110", "spin": 2.17}, {"atom": "O53", "spin": 0.13, "from_the_added_atom_angstrom": 2.1, "bonds": "Al at 1.81, W at 2.10, Zr at 2.14 Å"}, {"atom": "O57", "spin": 0.1, "from_the_added_atom_angstrom": 2.1, "bonds": "Al at 1.73, Al at 1.86, W at 2.08 Å"}, {"atom": "O77", "spin": 0.1, "from_the_added_atom_angstrom": 2.2, "bonds": "Al at 1.90, Zr at 2.12, W at 2.18 Å"}], "other_minima": [{"uncorrected_energy_over_this_in_hse06_ev": 0.34, "unpaired_electrons": 1}, {"uncorrected_energy_over_this_in_hse06_ev": 0.42, "unpaired_electrons": 1}], "unpaired_electrons_tried_in_either_method": [1, 3], "starts": {"HSE06": 3, "r²SCAN": 18}, "largest_force_ev_per_angstrom": 0.02, "relaxed_positions_of_atoms_that_moved_over_0.15_angstrom": {"Al4": [2.91, 5.52, 9.75], "Al5": [2.46, 5.92, 5.43], "Al6": [3.74, 1.56, 3.73], "Al9": [5.23, 4.92, 1.16], "Al17": [6.38, 0.49, 9.9], "O22": [1.48, 4.51, 6.04], "O24": [5.5, 3.81, 10.48], "O30": [9.71, 5.2, 1.11], "O32": [1.15, 7.11, 6.14], "O35": [8.68, 0.62, 7.34], "O37": [7.98, 11.03, 4.34], "O39": [9.49, 4.61, 9.33], "O46": [3.3, 2.14, 2.04], "O50": [5.57, 8.92, 6.99], "O51": [0.93, 3.39, 1.24], "O53": [2.53, 5.83, 3.62], "O59": [3.42, 4.65, 0.76], "O62": [6.56, 6.19, 5.33], "O63": [6.9, 2.07, 9.24], "O67": [3.64, 1.22, 5.56], "O72": [0.45, 4.03, 3.59], "O75": [2.82, 3.01, 4.32], "O82": [5.63, 6.43, 8.01], "O87": [3.42, 4.27, 8.58], "O88": [5.87, 10.67, 8.57], "Zr92": [10.54, 3.52, 5.31], "Zr94": [5.69, 4.88, 6.8], "Zr95": [4.47, -0.16, 6.85], "Zr100": [2.43, 3.98, 2.55], "Zr102": [10.38, 6.54, 10.01], "Zr104": [5.37, 7.9, 5.28], "Zr105": [7.58, 3.83, 10.28], "Zr109": [3.02, 3.0, 6.47], "W110": [2.81, 7.33, 2.18]}}]}